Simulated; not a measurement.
{"step": "CH3CCHCCH3* → CH3CCHCCH2* + H*", "face": "RuAl(100)", "about": "Part of a network of reactions for the thermal atomic layer deposition of RuAl on itself. The slab was cut from the crystal at rev-vdW-DF2's lattice (a = 2.993 Å), and is 8.8 Å thick, with its lowest 57% of atoms held and Al outermost. In rev-vdW-DF2 it had the lowest surface energy of 8 endings of 5 low-index faces that aren't polar, each in its smallest cell, at chemical potentials midway between those of the film's equilibria with its two neighbouring solids. In rev-vdW-DF2's tests of this slab with Cl, CO and an adatom, a finer k-mesh than the energies' moved an energy of adsorption by up to 0.02 eV (0.9%), a wider cell (where the site was the same) by 0.02 eV (0.9%), and more held layers by 0.02 eV (1.2%), where the percentages are of those energies' mean size.", "method": "Plane-wave PAW DFT in our DFT code. rev-vdW-DF2 made the structures and vibrations, from starts that learned potentials proposed, and r²SCAN+rVV10, optB88-vdW and RPBE are single points on those structures. optB88-vdW is close kin to rev-vdW-DF2, so their agreement shows little, and RPBE has no dispersion, so it binds large fragments too weakly. A star marks what is adsorbed. Each fragment is alone in its cell on a clean face, where a film that grows is crowded and rough. Energies are electronic, with no zero-point energy unless they say so. The slab is Al48Ru36, with its lowest 48 atoms held, in a cell of 1.07 nm² by 25 Å, with a dipole correction. Its k-mesh is 2×2 shifted for structures and 3×3 for energies, which are extrapolated from a Gaussian smearing of 0.2 eV. Each energy had a search for lower electronic states. rev-vdW-DF2's also tested for a magnet, and the other methods have spin only where it found one. Wavenumbers are with the slab held still, so by the reduced mass the stretch of a bond to one of its atoms is too low, by up to about half where that atom is much the lighter. Reactants and products are each at their lowest found, and apart, from runs that aren't among those timed here. Atoms count as bonded within 1.22 times the sum of their covalent radii plus 0.1 Å, and hollows of different stacking aren't told apart.", "search": "The learned potential PET-MAD began 18 scans and 40 guesses with the bonds half made, and refined the lowest, which it also tried at 24 other places. Another learned potential climbed from 32 copies of the lowest tops. DFT tried 4 of the lowest paths, and a lower one may exist. Moves between sites and conformers are taken to be faster than the step. One calculator jumped between all these structures, which is the likely cause of any warning on its trajectory's energy.", "known_errors": ["Against 15 barriers of small molecules on Ru, Rh, Ir and NiAl, derived from measurements (three are those of functionals that match molecular beams, one of them RPBE), the mean absolute error was 0.41 eV (46% of the mean size) in rev-vdW-DF2, 0.50 (55%) in r²SCAN+rVV10, 0.35 (39%) in optB88-vdW and 0.16 (18%) in RPBE. On average rev-vdW-DF2 put the 7 from the gas 0.56 eV (77%) too low, the 5 splittings on the surface 0.29 eV (31%) too low and the 3 recombinations 0.28 eV (22%) too high. In rev-vdW-DF2, 29 differences between them of over 0.2 eV (0.87 on average) were 58% off, and 86% had the right sign. So rev-vdW-DF2 missed our pass mark (0.2 eV and 25%, with differences under 50% off and 85% right in sign). RPBE met it. Trends between faces are barely tested. No measured case had a halogen, a precursor or a large ligand, or was on Mo or a silicide.", "A random 162 steps were searched again on PET-MAD alone, about three times as hard and from another seed. In rev-vdW-DF2 its top was over 0.1 eV lower (about 14% of a typical barrier) in 24, and that much higher in 11. Only 10 of the lower ones were converged saddles that lead to the products, and those were at most 0.5 eV lower.", "As a test of the program alone, VASP made r²SCAN+rVV10 single points on the same structures for 1099 steps of smaller fragments without spin. Its barriers differed from our DFT code's by a mean 0.004 eV (0.6% of their mean size), and by at most 0.03."], "outcome": "The top is a saddle that was converged on DFT's forces, with a negative curvature along its mode. DFT relaxations from its two sides gave the structures before and after it. Those could stop at 0.05 eV/Å, so either may be a shelf and no true minimum.", "top_above_the_reactants_eV": {"rev-vdW-DF2": 1.24, "r²SCAN+rVV10": 1.39, "optB88-vdW": 1.24, "RPBE": 1.27, "range": "0.15 eV, 12% of their mean size (0.15 eV without RPBE)"}, "reaction_energy_eV": {"rev-vdW-DF2": 0.37, "r²SCAN+rVV10": 0.51, "optB88-vdW": 0.26, "RPBE": 0.18, "range": "0.33 eV, 100% of their mean size (0.25 eV without RPBE)", "signs": "agree"}, "rates": {"about": "By transition-state theory, at kT/h over the highest in free energy of the top and the two sides, with no tunnelling, diffusion or count of equivalent paths. Where two fragments meet, a constant is per site, and is to be multiplied by both coverages. The adsorbate's atoms vibrate harmonically on a rigid slab, with imaginary modes and those under 50 cm⁻¹ raised to that, which understates the entropy of what is loosely bound.", "°C": [200, 300, 400], "forward": {"rev-vdW-DF2_zero_point_change_to_the_top_eV": -0.15, "rev-vdW-DF2_prefactor_over_the_top_at_300_°C_per_s": "1.3e+12", "log10_rate_constant_per_s": {"rev-vdW-DF2": [0.5, 2.5, 4.0], "r²SCAN+rVV10": [-1.1, 1.2, 2.9], "optB88-vdW": [0.5, 2.6, 4.0], "RPBE": [0.2, 2.3, 3.8], "range": [1.6, 1.4, 1.1], "range_without_RPBE": [1.6, 1.4, 1.1]}}, "backward": {"rev-vdW-DF2_zero_point_change_to_the_top_eV": -0.05, "rev-vdW-DF2_prefactor_over_the_top_at_300_°C_per_s": "1.1e+12", "log10_rate_constant_per_s": {"rev-vdW-DF2": [3.3, 4.8, 5.9], "r²SCAN+rVV10": [3.2, 4.7, 5.8], "optB88-vdW": [2.2, 3.9, 5.1], "RPBE": [0.9, 2.9, 4.3], "range": [2.4, 1.9, 1.6], "range_without_RPBE": [1.1, 0.9, 0.8]}}}, "in_rev-vdW-DF2": {"apart": {"CH3CCHCCH3*": "C to 2 Al (×2)", "CH3CCHCCH2*": "C to 1 Al (×2)", "H*": "H to 1 Al"}, "along_the_path": {"before": {"eV_against_the_top_on_the_structures_mesh": -1.24, "parting_C1–H4_Å": 1.1, "bonded": "C to 2 Al (×2)"}, "top": {"eV_against_the_top_on_the_structures_mesh": 0.0, "parting_C1–H4_Å": 1.81, "bonded": "H to 1 Al; C to 2 Al (×2)"}, "after": {"eV_against_the_top_on_the_structures_mesh": -0.76, "parting_C1–H4_Å": 3.03, "bonded": "C to 1 Al (×3); H to 1 Al"}}, "at_the_top": {"bonds_to_the_slab_Å": {"H4–Al(s)": [1.75], "C5–Al(s)": [2.04, 2.39], "C8–Al(s)": [2.08, 2.38]}, "own_bonds_Å": {"C1–C5": 1.41, "C5–C6": 1.46, "C6–C8": 1.4, "C8–C9": 1.52}, "bader_charge_e": -2.4, "bader_charges_e": {"C1": -0.05, "C5": -0.83, "C6": -0.08, "C8": -0.86, "C9": 0.01}, "work_function_eV": {"clean": 3.36, "with_it": 3.65}, "largest_move_of_a_slab_atom_Å": 0.25, "wavenumbers_cm-1": "756i 97 125 159 178 236 245 259 304 354 400 510 533 568 813 875 905 952 971 1002 1037 1154 1201 1264 1313 1340 1407 1417 1432 1437 2873 2881 2930 2944 2975 3057", "structure_Å": "C1 0.00 0.00 2.58; H2 -1.09 -0.07 2.55; H3 0.41 0.46 3.49; H4 -0.39 1.59 1.80; C5 0.77 -0.90 1.81; C6 2.08 -1.28 2.33; H7 2.40 -0.73 3.25; C8 2.91 -2.31 1.89; C9 3.96 -2.77 2.89; H10 4.35 -1.95 3.51; H11 3.54 -3.53 3.57; H12 4.83 -3.25 2.39; Al(s) -0.84 2.18 0.21; Al(s) 1.53 0.47 0.00; Al(s) 0.00 -1.82 0.16; Al(s) 3.97 -1.18 0.09; Al(s) 2.47 -3.47 0.22"}}, "run_times": ["a search for a fragment's poses with the learned potential PET-MAD (96 atoms): 635 s on 16 vCPUs (AMD EPYC).", "a search for a step's saddles with the learned potential PET-MAD (96 atoms): 1,149 s on 16 vCPUs (AMD EPYC).", "rev-vdW-DF2 search for a saddle and its ends in our DFT code, with the learned potential PET-MAD choosing the steps, 2 runs (96 atoms): 1,242 to 1,311 s each on 16 vCPUs (AMD EPYC, Intel Xeon).", "rev-vdW-DF2 relaxation of a slab in our DFT code (84 atoms): 28 s on 16 vCPUs (AMD EPYC).", "rev-vdW-DF2 single point on a slab in our DFT code, with a search for lower electronic states, 3 runs (84 to 96 atoms): 19 to 237 s each on 16 vCPUs (AMD EPYC).", "r²SCAN+rVV10 single point on a slab in our DFT code, with a search for lower electronic states, 2 runs (84 to 96 atoms): 89 to 169 s each on 16 vCPUs (AMD EPYC).", "optB88-vdW single point on a slab in our DFT code, with a search for lower electronic states, 2 runs (84 to 96 atoms): 42 to 73 s each on 16 vCPUs (AMD EPYC).", "RPBE single point on a slab in our DFT code, with a search for lower electronic states, 2 runs (84 to 96 atoms): 21 to 44 s each on 16 vCPUs (AMD EPYC).", "searches for saddles and their ends with a learned potential, and not DFT (96 atoms): 20 s on one shared H100.", "rev-vdW-DF2 force constants of an adsorbate by finite differences in our DFT code, 2 runs (96 atoms): 681 to 909 s each on 16 vCPUs (AMD EPYC)."]}